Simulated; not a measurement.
{"property": "capture of carriers at a defect's level", "host": "monoclinic ZrO₂", "formula": "ZrO2", "space_group": "P2_1/c", "defect": "As on a site of Zr", "symbol": "As_Zr", "level": "(0/-1)", "series": ["Capture at the levels of As_Zr in monoclinic ZrO₂", "Capture at the (0/-1) level of As_Zr in monoclinic ZrO₂, alone and with a neighbouring defect", "Capture at the (0/-1) level of defects on a site of Zr in monoclinic ZrO₂", "Capture at the (0/-1) level of As on a cation's site, in several hosts"], "method": "Every value is calculated by DFT, and not measured, in our plane-wave PAW DFT code. Each is under its method's name: the screened hybrid HSE06; DD-r²SCAN, which is r²SCAN with a share of 1/ε∞ = 0.206 of unscreened exact exchange; the middle-range hybrid HISS; or plain r²SCAN, whose gap is too narrow. The cell has 144 sites, on r²SCAN's lattice, with one mean-value k-point and smooth cutoffs centred on 510 eV (HSE06 and HISS) and 540 eV (DD-r²SCAN and r²SCAN). Each charge's start came from a search of many sites, shapes and spins in r²SCAN and HSE06. HSE06 relaxed those starts. To find two states that a downhill path joins, one charge's structure is then given the other charge and relaxed. Each method relaxed both states at those spins, and followed each along the line through the minima, with closed shells kept unpolarised. Lower electronic states were searched for at both minima's structures, and not at the other points. The points take a looser SCF tolerance than the default, which moved a test's energy by under 0.2 meV. Where the carrier leaves its orbital on the defect, the difference of the two curves is extended as a straight line. Levels have Kumagai and Oba's correction (Phys. Rev. B 89, 195205), and count from that method's own band edges. The ions beyond the cell are added, as a second vibration that a point charge displaces, to the relaxation energies, Huang–Rhys factors, light, barriers and cross-sections. Cross-sections follow Alkauskas, Yan and Van de Walle (Phys. Rev. B 90, 075202), on each method's anharmonic curves. All take HSE06's electron–phonon coupling with the bands within 26 meV of the edge, uncorrected for the cell's charge, and a point charge's Sommerfeld factor at HSE06's harmonic mean mass. That analysis is by our own code. There is no spin–orbit coupling, dispersion term, vibrational entropy or narrowing of the gap by vibrations.", "lab_check": {"result": "This kind missed most of the marks that were set before it was compared with measurements. Only its levels passed. The figures are HSE06's, mostly for Si, Ge and GaN, and no gate oxide or silicon nitride was checked.", "levels": "Passed in HSE06 and DD-r²SCAN, and missed in the other two. 55 of 57 were found, and missed by 0.13 eV on average (10% of the gap), and by up to 0.67. DD-r²SCAN's missed by 0.13, HISS's by 0.18 and r²SCAN's by 0.28. Differences within a host missed by 0.14 eV, which is 90% of their mean size, though those over 0.2 eV had the right sign in 93% of pairs. The only three in oxides (Ga₂O₃ and ZnO) were all about 0.4 eV too shallow (34 to 71% of their depth). HSE06's gaps of GaN and AlN are 8% too narrow, and the other hybrids' 5 to 16% too wide. Oxides' gaps may be further off.", "relaxation_energies": "Missed. 20 were too large by 0.17 eV on average (53% of the measured mean), as an offset and not a factor, and the other hybrids' were larger still. In GaN about 0.07 eV of that comes from how the measured ones are defined. Changes within a host were good to 28%, and those over 0.1 eV had the right sign in 96% of pairs. Ten phonon energies were 37% too low, largely as they leave out the ions beyond the cell.", "light": "Missed. All 16 energies were too low, by 0.45 eV on average (17%; DD-r²SCAN's missed by 12% and HISS's by 11%) and by up to 1.3 in ZnO, though changes over 0.2 eV within a host all had the right sign. Ten widths in GaN were within 11% on average, but their order was unreliable.", "cross_sections": "Missed badly. 30 of 44 got a value. The 16 that release under three times their relaxation energy were off by a median factor of 10, and by up to 10⁵. The other 14 were off by a median factor of about 6,000, and by up to 10¹⁰ or more, nearly all too low, as were all 7 at attractive centres.", "barriers": "Missed. The cross-sections' own had a value for only 11, which missed by 0.02 eV on average, or as much as their size. Of the 16 classical barriers on the curves, 8 were under 0.1 eV, and the rest were 0.12 to 2.3 eV. So a high barrier or a small cross-section here doesn't show that the real capture is slow."}, "known_error": "A random sample, of 69 levels of 25 defects, was repeated in HSE06 in a cell about twice as large, at one k-point. In gaps over 2 eV the levels moved by 0.3% of the gap on average, the relaxation energies by 1.5% of their mean and the barriers by 5% of theirs. In narrower gaps those were 1.3%, 7% and 27%, the last mostly in a few cases. Cross-sections typically moved under twofold, but at worst by over 10⁵ (in Ge). By the later, fuller set of those repeats, about one in nine distances between the minima, and one in seven Huang–Rhys factors, moved by 10% or more. Searching 26 crossings in all coordinates changed their barriers by about 20% of their mean, and lowered 5 by over 0.1 eV. In a small cell, VASP's HSE06 repeated 172 sums of the two relaxation energies to 0.3% of their mean in the wider gaps, and to 0.5% in the narrower. In one more it ended in another electronic state, and was 55% higher. A barrier that rests on an extended curve is rough. Searching 47 defects again, with three times the random moves, found a state that was over 0.1 eV lower at 5 of their 154 stable charges (3%), all in oxides.", "definitions": "Q is the mass-weighted distance along the straight line from the higher charge's minimum (x = 0) to the lower's (x = 1). A charge's relaxation energy is its energy at the other's structure above its own minimum. Its phonon energy is from the cell's curvature along Q about that minimum, and its Huang–Rhys factor counts the phonons in its relaxation. A barrier on the curves is the least classical energy at which the two states meet, with the carrier at its band's edge. Tunnelling or a crossing off the line can make a real activation energy far lower, and a repulsive centre's field adds to it. Marcus's is (released − λ)²/4λ, for the mean relaxation energy λ, where the two are within twofold. A capture is inverted if it releases more than the final charge's relaxation energy. Light's energies are vertical ones, between the level and that band's edge. They're given where they lie in the gap and both charges keep the carrier on the defect, and don't show that it glows. A width is at half height, for a Gaussian. It takes one vibration along the line for all those in the cell, and so is narrower than they would give wherever soft and stiff ones both take part. A cross-section is for direct capture by many phonons alone, into one final structure, and is the coefficient over √(3kT/m), with the density-of-states mass. It leaves out capture through excited or hydrogen-like states, other vibrations, Auger capture and light, so a real one can be far larger. The carrier is taken to be in its band, though many oxides trap holes by themselves. A host's atom between the sites, with an empty site beside it, has sometimes just swung aside by about 1 Å, with its bonds whole. A small v is a vacancy.", "notes_with_values_in_HSE06_unless_they_name_another_method": ["In this host HSE06 traps a hole with no defect, about 0.18 eV from its band's edge. So a defect binds one only by as much as its level is deeper than that.", "Some of these results are doubtful; see the notes after them."], "band_gap_eV": {"HSE06": 5.29, "DD-r²SCAN": 6.01, "HISS": 6.14, "r²SCAN": 4.15}, "level_above_valence_band_eV": {"HSE06": 1.82, "DD-r²SCAN": 2.2, "HISS": 2.29, "r²SCAN": 1.21}, "distance_between_the_minima_u½Å": {"HSE06": 2.45, "DD-r²SCAN": 2.54, "HISS": 2.66, "r²SCAN": 2.05}, "longest_move_of_an_atom_Å": {"HSE06": 0.33, "DD-r²SCAN": 0.34, "HISS": 0.37, "r²SCAN": 0.24}, "part_of_each_relaxation_energy_from_ions_beyond_the_cell_eV": 0.27, "states": [{"charge": 0, "net_spin_μB": 1, "structure_in_HSE06": "One As lies 0.43 Å from a 7-fold site of Zr, with 4 O at 1.77 to 2.16 Å.", "relaxation_energy_eV": {"HSE06": 0.98, "DD-r²SCAN": 1.03, "HISS": 1.11, "r²SCAN": 0.84}, "phonon_energy_meV": {"HSE06": 36, "DD-r²SCAN": 36, "HISS": 36, "r²SCAN": 36}, "Huang_Rhys_factor": {"HSE06": 23.0, "DD-r²SCAN": 24.0, "HISS": 26.0, "r²SCAN": 19.0}}, {"charge": -1, "net_spin_μB": 0, "structure_in_HSE06": "One As lies 0.43 Å from a 7-fold site of Zr, with 3 O at 1.81 to 1.84 Å.", "relaxation_energy_eV": {"HSE06": 1.31, "DD-r²SCAN": 1.4, "HISS": 1.56, "r²SCAN": 1.06}, "phonon_energy_meV": {"HSE06": 37, "DD-r²SCAN": 37, "HISS": 37, "r²SCAN": 39}, "Huang_Rhys_factor": {"HSE06": 32.0, "DD-r²SCAN": 34.0, "HISS": 38.0, "r²SCAN": 24.0}}], "electron_capture": {"reaction": "As_Zr(0) + e⁻ → As_Zr(-1)", "centre": "neutral", "energy_released_eV": {"HSE06": 3.47, "DD-r²SCAN": 3.81, "HISS": 3.85, "r²SCAN": 2.95}, "Marcus's_barrier_eV": {"HSE06": 1.17, "DD-r²SCAN": 1.38, "HISS": 1.18, "r²SCAN": 1.05}, "emitted_light_eV": {"HSE06": 2.16, "DD-r²SCAN": 2.41, "HISS": 2.29, "r²SCAN": 1.89}, "its_width_at_0_K_eV": {"HSE06": 0.62, "DD-r²SCAN": 0.64, "HISS": 0.68, "r²SCAN": 0.57}, "absorbed_light_that_frees_the_carrier_eV": {"HSE06": 4.46, "DD-r²SCAN": 4.84, "HISS": 4.96, "r²SCAN": 3.78}, "doubts_on_the_cross_section": "With the coupling at As_Zr(0) instead, HSE06 gives 3.8e-23 cm².", "direct_multiphonon_cross_section_at_300_K_cm²": {"HSE06": 1.2e-24, "DD-r²SCAN": "under 1e-24", "HISS": 2.1e-24, "r²SCAN": 6.6e-24}, "in_HSE06": {"coupling_eV_per_u½Å": 0.0017, "coupling_taken_at": "As_Zr(-1)", "Sommerfeld_factor_at_300_K": 1.0, "coefficient_at_300_K_cm³_per_s": 8.3e-18, "cross_section_cm²": {"150 K": "under 1e-24", "450 K": 1.9e-23}}}, "hole_capture": {"reaction": "As_Zr(-1) + h⁺ → As_Zr(0)", "centre": "attractive", "energy_released_eV": {"HSE06": 1.82, "DD-r²SCAN": 2.2, "HISS": 2.29, "r²SCAN": 1.21}, "barrier_rests_on_an_extended_curve_in": "r²SCAN", "barrier_on_the_curves_eV": {"r²SCAN": 0.05}, "Marcus's_barrier_eV": {"HSE06": 0.1, "DD-r²SCAN": 0.2, "HISS": 0.17, "r²SCAN": 0.02}, "emitted_light_eV": {"HSE06": 0.83, "DD-r²SCAN": 1.17, "HISS": 1.17, "r²SCAN": 0.37}, "its_width_at_0_K_eV": {"HSE06": 0.47, "DD-r²SCAN": 0.47, "HISS": 0.48}, "absorbed_light_that_frees_the_carrier_eV": {"HSE06": 3.13, "DD-r²SCAN": 3.6, "HISS": 3.85, "r²SCAN": 2.27}, "doubts_on_the_cross_section": "An attractive centre often captures much faster through its hydrogen-like states. A value over 1.3e-14 cm² passes what s-wave scattering allows at 300 K, so it only shows that the capture is very fast.", "direct_multiphonon_cross_section_at_300_K_cm²": {"HSE06": 6.9e-16, "DD-r²SCAN": 6.4e-18, "HISS": 9.8e-18, "r²SCAN": 4.1e-14}, "its_range_among_the_hybrids_in_decades": 2.0, "in_HSE06": {"coupling_eV_per_u½Å": 0.022, "coupling_taken_at": "As_Zr(0)", "Sommerfeld_factor_at_300_K": 13.0, "coefficient_at_300_K_cm³_per_s": 4.4e-09, "cross_section_cm²": {"150 K": 6.7e-16, "450 K": 1e-15}, "its_activation_energy_near_300_K_eV": 0.02}}, "agreement_between_methods": {"the_level_lies": {"in the gap's lower half": "HSE06, DD-r²SCAN, HISS and r²SCAN"}, "the_lower_barrier_on_the_curves_is": {"the hole's": "HSE06, DD-r²SCAN, HISS and r²SCAN"}, "the_electron's_capture_is": {"inverted": "HSE06, DD-r²SCAN, HISS and r²SCAN"}, "the_hole's_capture_is": {"inverted": "HSE06, DD-r²SCAN, HISS and r²SCAN"}, "range_of_λ_among_the_hybrids_as_percent_of_its_mean": 15}, "atoms_in_HSE06": {"orbital_that_takes_the_carrier": "By Löwdin's projections at x = 0.5 and one k-point, which can make like atoms differ, it has 38% on As1 (mostly s), 11% on O4 (mostly p), 9% on O3 (mostly p), 7% on O6 (mostly p) and 7% on O1 (mostly p), and 2% on the half of the atoms that is furthest from the defect.", "bonds_and_near_distances_that_change_most_Å_from_0_to_-1": ["O4–As1 2.157 → 2.595", "O4–Zr3 2.331 → 2.191", "Zr1–O4 2.239 → 2.146", "O1–Zr4 2.191 → 2.101", "Zr2–O4 2.175 → 2.092", "O2–As1 1.781 → 1.844"], "columns": "atom | place at x = 0, in Å from the defect's middle | move to x = 1, in Å | moments at x = 0 and 1, in μB | Bader charges likewise", "nearest_atoms": ["As1 | 0.00 0.00 0.00 | 0.07 0.03 -0.11 | 0.35 0.00 | 2.29 1.92", "O1 | 0.79 -1.30 -0.90 | 0.11 -0.03 -0.06 | 0.08 0.00 | -1.30 -1.33", "O2 | 0.50 -0.55 1.62 | 0.00 -0.04 -0.05 | 0.03 0.00 | -1.31 -1.33", "O3 | 1.40 1.14 0.06 | 0.13 -0.03 -0.03 | 0.12 0.00 | -1.29 -1.34", "O4 | -1.77 -0.99 0.72 | -0.25 -0.13 0.17 | 0.17 0.00 | -1.29 -1.36", "O5 | -1.47 1.76 1.03 | -0.08 0.05 0.02 | 0.04 0.00 | -1.33 -1.34", "O6 | -1.04 1.67 -1.74 | -0.05 0.09 -0.07 | 0.07 0.00 | -1.32 -1.34", "O7 | -1.57 -1.05 -2.06 | 0.01 0.00 0.02 | 0.01 0.00 | -1.34 -1.35", "Zr1 | -0.79 -2.09 2.41 | -0.03 0.03 -0.01 | 0.01 0.00 | 2.73 2.73", "Zr2 | -2.53 -2.45 -0.70 | 0.00 0.02 0.04 | 0.01 0.00 | 2.74 2.73", "Zr3 | -2.97 0.59 1.94 | 0.00 -0.03 -0.01 | 0.01 0.00 | 2.73 2.74", "Zr4 | 2.61 -2.50 -0.65 | 0.01 -0.01 -0.01 | 0.01 0.00 | 2.73 2.72"]}, "curves_in_HSE06": {"columns": "x | Q in u½Å | the cell's energy in eV above its own minimum, of As_Zr(0) | of As_Zr(-1). Brackets mark a point that the curve leaves out, as one charge's electrons are changing their state there or before it, and a dash one that wasn't obtained.", "points": ["-1.32 | -3.24 | 2.681 | (6.301)", "-1.05 | -2.58 | 1.462 | 4.769", "-0.75 | -1.83 | 0.647 | 3.385", "0.00 | 0.00 | 0.000 | 1.045", "0.25 | 0.61 | 0.053 | 0.575", "0.50 | 1.23 | 0.200 | 0.250", "0.75 | 1.84 | 0.424 | 0.061", "1.00 | 2.45 | 0.715 | 0.000", "1.38 | 3.37 | 1.262 | 0.131", "1.81 | 4.43 | 2.047 | 0.586", "2.27 | 5.55 | (3.000) | 1.387", "2.76 | 6.76 | – | 2.591"]}, "host_crystal": {"primitive_cell_Å": ["5.1534 0.0000 -0.0098", "0.0000 5.2249 0.0000", "-0.8617 0.0000 5.2606"], "supercell_matrix": [[-1, -2, -1], [1, -2, 1], [-2, 1, 1]], "nearest_image_Å": 12.5, "means_over_directions_in_r²SCAN": {"optical_permittivity": 4.86, "static_permittivity": 20.1, "mean_longitudinal_optical_phonon_meV": 87}, "masses_of_one_band_and_valley_in_HSE06": {"electron": {"density_of_states": 3.1, "harmonic_mean": 1.4}, "hole": {"density_of_states": 3.3, "harmonic_mean": 2.6}}}, "notes_on_the_results": {"notes_with_values_in_HSE06_unless_they_name_another_method": ["As_Zr(0) is never the lowest charge (a negative U), by at least 0.52 eV: +1 and -1 are equal at 2.33 eV from the valence band's edge."]}, "run_times": ["HSE06 relaxation and search for lower electronic states in our DFT code, 3 runs (144 atoms): 22 to 27 s each on one H100.", "HSE06 in our DFT code: both charges' relaxations, the points of both curves, and the searches for lower electronic states (144 atoms): 168 s on one H100.", "HSE06 relaxation of the perfect supercell, and band edges in the primitive cell, in our DFT code (144 atoms): 16 s on one H200.", "HSE06 electron–phonon couplings with the band edges in our DFT code (144 atoms): 124 s on one H100.", "DD-r²SCAN in our DFT code: both charges' relaxations, the points of both curves, and the searches for lower electronic states (144 atoms): 204 s on one H100.", "DD-r²SCAN relaxation of the perfect supercell, and band edges in the primitive cell, in our DFT code (144 atoms): 24 s on one H200.", "HISS in our DFT code: both charges' relaxations, the points of both curves, and the searches for lower electronic states (144 atoms): 210 s on one H100.", "HISS relaxation of the perfect supercell, and band edges in the primitive cell, in our DFT code (144 atoms): 33 s on one H200.", "r²SCAN in our DFT code: both charges' relaxations, the points of both curves, and the searches for lower electronic states (144 atoms): 775 s on 32 vCPUs (AMD EPYC 9755).", "r²SCAN relaxation of the perfect supercell, and band edges in the primitive cell, in our DFT code (144 atoms): 12 s on 32 vCPUs (AMD EPYC)."]}